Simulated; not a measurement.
{"formula": "Li3GaAl2O6", "space_group": "C2/m", "property": "refractive index and optical absorption", "method": {"name": "r²SCAN by independent particles, moved to HSE06's gap, without excitons, local fields, phonons or spin–orbit coupling", "program": "dft", "known_error": "In our tests on 54 crystals with direct gaps over 1.2 eV, it missed the refractive index measured below the gap by 3% on average, while Abbe numbers were about a quarter too high, and absorption near the edge was often only half the measured."}, "notes": ["The onsets share the error of HSE06's gap. In our tests on 19 crystals other than halides to which it gave over 6 eV, HSE06 missed the measured gap, mostly an edge of absorption, by 0.65 eV on average, and was usually too narrow.", "The remaining notes are on the crystal's structure and ground state.", "The gap in r²SCAN is typically 20 to 30% too narrow, by our tests."], "values": {"refractive_index_at_long_wavelengths": 1.72, "electronic_permittivity": 2.96, "refractive_index_at_589_nm": 1.73, "refractive_index_at_589_nm_by_polarisation": {"perpendicular to the ab plane": 1.71, "along a": 1.75, "along b": 1.75}, "birefringence_at_long_wavelengths": 0.037, "birefringence_at_589_nm": 0.039, "abbe_number": 76, "onset_of_direct_absorption_at_1_per_μm_eV": 7.47, "onset_above_band_gap_eV": 0.28, "onset_of_direct_absorption_at_10_per_μm_eV": 7.71, "direct_absorption_at_589_nm_per_μm": 0, "efficiency_of_an_ideal_solar_cell_0.5_μm_thick_by_direct_absorption_percent": 0.0}, "structure": {"cell": {"a": 4.911, "b": 8.507, "c": 5.025, "beta": 109.02}, "sites": [["Li", "2a", 0, 0, 0], ["Li", "4g", 0, 0.3322, 0], ["Ga", "2d", 0, 0.5, 0.5], ["Al", "4h", 0, 0.1667, 0.5], ["O", "4i", 0.2293, 0, 0.719], ["O", "8j", 0.2444, 0.3283, 0.7179]], "relaxed_in": "r²SCAN", "starting_structure": "a calculated one from the Alexandria database"}, "ground_state": {"method": "r²SCAN", "program": "dft", "energy_above_hull_meV_per_atom": 21, "magnetic_order": "none"}, "notes_on_the_results": {"notes": ["Every transition is moved up by 1.05 eV, which makes the least direct gap 7.47 eV, as in HSE06. The band gap in HSE06 is 7.19 eV, and without phonons nothing is absorbed between the two.", "The transition across r²SCAN's least direct gap, at Γ, is allowed: its Kane energy 2|p|²/m is 2.70 eV, as a mean over polarisations. Another strong transition lies only 0.04 eV higher, and isn't counted.", "The polarisations' onsets lie close together: their spread, from where one reaches 1 per μm to where all do, is 0.03 eV.", "Up to 14 eV, the mean ε₂, smoothed by 0.1 eV, has peaks of 1.7 at 9.2 eV and 4.3 at 11.2 eV."]}, "run_times": {"this_property": ["HSE06 single point with band energies (12 atoms, 4×4×4 k-mesh, bands at 2 k-points): 7 s on 16 vCPUs (Intel Xeon).", "r²SCAN single point with independent-particle optics (12 atoms, 180 k-points, 61 bands, k·p interpolation between the k-points): 35 s on 4 vCPUs (Intel Xeon).", "r²SCAN single point with independent-particle optics (12 atoms, 180 k-points, 1 k-point for the optics, 21 empty bands): 15 s on 4 vCPUs (Intel Xeon).", "Together these used 5.2 vCPU-minutes."]}}